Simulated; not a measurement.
{"formula": "Pd3Au2Zn2", "space_group": "R-3m", "property": "plasma frequency and Fermi velocity", "method": {"name": "r²SCAN", "program": "The DFT code and BoltzTraP2 26.3.1", "known_error": "In our tests on 28 metals, its plasma frequencies missed the measured ones by 13% in the median and were mostly too high, most of all in the magnets Fe and FeSn, at 1.7 and 2.6 times the measured."}, "notes": ["BoltzTraP2 interpolated the bands from 488 irreducible k-points. The sums over the Fermi surface are at 300 K, without spin–orbit coupling. The plasma frequency is Drude's, unscreened. All electrons are taken to have one mean free path λ, which isn't calculated. Correlations that make electrons heavier are left out."], "caution": "The crystal's structure or ground state is in some doubt; see the notes after the results.", "structure": {"cell": {"a": 4.308, "c": 21.086}, "sites": [["Pd", "3a", 0, 0, 0], ["Pd", "6c", 0, 0, 0.2629], ["Au", "6c", 0, 0, 0.1318], ["Zn", "6c", 0, 0, 0.3866]], "relaxed_in": "r²SCAN", "starting_structure": "a calculated one from the Alexandria database"}, "values": {"plasma_frequency_eV": 5.35, "rms_fermi_velocity_1e5_m_per_s": 7.88, "resistivity_times_mean_free_path_1e-16_ohm_m2": 15.1, "lowest_plasma_frequency_eV": 5.29, "highest_plasma_frequency_eV": 5.48, "resistivity_times_mean_free_path_along_best_axis_1e-16_ohm_m2": 14.5, "resistivity_times_mean_free_path_along_worst_axis_1e-16_ohm_m2": 15.4}, "ground_state": {"method": "r²SCAN", "program": "dft", "energy_above_hull_meV_per_atom": 85, "magnetic_order": "none"}, "notes_on_the_results": {"notes": ["The plasma frequency is 5.29 eV in the ab plane and 5.48 along c, with a root mean square of 5.35. On their own k-mesh, these sums have 0.29 states per eV and atom at the Fermi level.", "The resistivity times λ is 15.4 × 10⁻¹⁶ Ω m² in the ab plane and 14.5 along c, with a harmonic mean of 15.1.", "The remaining notes are on the crystal's structure and ground state.", "The crystal's relaxation moved far from the starting structure.", "The crystal's relaxation began in space group C2/m with 7 atoms in the primitive cell, and ended within 0.03 Å of the higher symmetry of space group R-3m."]}, "run_times": {"this_property": ["r²SCAN single point with band energies, 3 runs (7 atoms, 405 k-points): from 7 s (bands at 320 k-points) to 18 s (bands at 199 k-points) on 16 vCPUs, summing to 38 s.", "BoltzTraP2, band interpolation and Boltzmann transport, 2 runs (7 atoms, 3 bands): 7 s (199 irreducible k-points) and 9 s (488 irreducible k-points) on 4 vCPUs (AMD EPYC).", "Together these used 11 vCPU-minutes."]}}